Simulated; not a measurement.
{"formula": "Ca3IrZn2", "space_group": "Pnma", "property": "orbital make-up of the electronic states", "method": {"name": "r²SCAN, with Löwdin's projections of the states", "program": "our DFT code", "known_error": "In our tests on 61 crystals, our DFT code and VASP agreed within 0.05 eV on a centre and 1 point on a share nine times in ten, but another choice of orbitals often changes a share by 10 to 60% of itself, and typically moves a centre by 0.1 eV, or by 0.3 for an early metal's d and 0.7 for a metal's p."}, "notes": ["Our DFT code projects the states on free atoms' orbitals, made orthogonal by Löwdin's method, and our own script averages over energy, so counts and shares are approximate.", "A shell's centre is the mean energy of the middle 80% of its filled states, over all its element's atoms, and its marks are the means around their 10% and 90% points. Its count includes its share of the bonds, so a formally empty shell has one too.", "In our tests against measurement (in arXiv:1505.05245 and arXiv:2007.11150), r²SCAN put the d states of Zn and Cd 1.6 to 3.2 eV too high.", "Energies are from the Fermi level, and states are counted down to −12 eV, or −17 for Zn 3d. A shell may have gaps between its marks, so its centre is a mean and needn't be a level. Weight in a distant band can pull a mark far out, and the centre too.", "Densities of states are of both spins, and are converged to about 5%, except beside narrow peaks and in dips. Those at the Fermi level are averaged over about 0.1 eV, so beside a steep edge they take in its tail.", "The empty d shell of Ca is projected on for the shares, and not for the counts.", "The d shell of Ca is wide enough to take in part of the neighbours' states, so its weight at the Fermi level can be too high.", "These states are calculated without spin–orbit coupling, which would split Ir 5d."], "caution": "Some of these results are doubtful; see the notes after them.", "structure": {"cell": {"a": 11.981, "b": 4.232, "c": 12.074}, "sites": [["Ca", "4c", 0.055, 0.25, 0.1264], ["Ca", "4c", 0.2236, 0.25, 0.7902], ["Ca", "4c", 0.3878, 0.25, 0.0471], ["Ir", "4c", 0.1243, 0.25, 0.3677], ["Zn", "4c", 0.2972, 0.25, 0.4844], ["Zn", "4c", 0.4754, 0.25, 0.8121]], "relaxed_in": "r²SCAN", "starting_structure": "a calculated one from the Alexandria database"}, "values": {"filled_shells": {"Ir 5d": {"electrons_per_atom": 8.8, "centre_eV": -2.3, "lower_mark_eV": -3.5, "upper_mark_eV": -1.4}, "Zn 3d": {"electrons_per_atom": 10.0, "centre_eV": -7.36, "lower_mark_eV": -7.5, "upper_mark_eV": -7.2}}, "states_at_the_fermi_level_per_eV_per_atom": 0.56, "mean_states_per_eV_per_atom_in_ranges_from_the_fermi_level": {"−1.5 to 0 eV": 0.4, "−0.3 to 0 eV": 0.44, "0 to 0.3 eV": 0.61, "0 to 1.5 eV": 0.76}, "shares_at_the_fermi_level_percent": {"Ca 3d": 41, "Ir 5d": 11, "the rest": 48}, "states_at_the_fermi_level_per_eV_per_atom_of_its_element": {"Ca 3d": 0.46, "Ir 5d": 0.36, "Zn 3d": 0.008}}, "ground_state": {"method": "r²SCAN", "program": "our DFT code", "energy_above_hull_meV_per_atom": 0, "magnetic_order": "none"}, "notes_on_the_results": {"notes": ["Within 1.5 eV of the Fermi level the density of states, per eV and atom and averaged over about 0.1 eV, is highest (0.97) at +1.05 eV. Within 1.5 eV of the Fermi level it is lowest (0.16) at −1.15 eV.", "The rest of the states lies in shells that aren't named, such as most elements' outer s, or in no orbital, as between the atoms. At the Fermi level it is so large that the named shells are a poor description. Most metals' empty p shells aren't projected on, so their neighbours' counts and shares take in part of that weight."]}, "run_times": {"this_property": ["Our DFT code, r²SCAN single point with density of states, 2 runs (24 atoms, 81 k-points, 576-point k-mesh for the density of states): 1.9 to 2.5 min each on 16 vCPUs.", "Of these, the runs added for the analysis of the shells (methods run: r²SCAN) used 31 vCPU-minutes.", "Of these, the runs added for the analysis of the Fermi level (methods run: r²SCAN) used 40 vCPU-minutes.", "A calculation may also rest on runs that weren't added for it."]}}